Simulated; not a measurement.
{"formula": "Na3AgPu2Se6", "space_group": "C2/m", "property": "relaxed structure and formation energy", "method": {"name": "r²SCAN+rVV10", "program": "dft", "known_error": "On compounds of Pa to Cm in our tests, with or without rVV10, it missed over 50 measured formation enthalpies by 0.07 to 0.08 eV per atom and 147 volumes by 2.2% on average."}, "notes": ["A learned potential took the relaxation's first steps, and DFT finished it. No distortion of lower symmetry was looked for, except any that an order of spins or orbitals brings, so the crystal may be unstable against one.", "The values with spin–orbit coupling rest on a further run, with no atom moved and the spins started along c. All the others leave it out. With Pa to Cm we haven't tested the coupling's effect on the formation energy against measurement, and it can differ much between functionals and between programs.", "The hull is built from a list of measured and predicted phases of these elements, in the same method. Most of those were relaxed by a learned potential and then loosely by DFT, which in a few left the potential's cell as it was.", "In our tests the cohesive energies of 22 transition metals missed by 0.4 eV per atom on average, and a compound carries its elements' errors in proportion.", "In our tests the cohesive energies of Th to Cm missed by up to 1 eV per atom.", "The density takes Pu's mass number as 244.", "A label such as Na1 counts that element's sites, in the structure's order.", "The formation energy is relative to bcc Na, fcc Ag, distorted δ-Pu (not its usual form, antiferromagnetic in r²SCAN+rVV10, unlike the real metal) and trigonal Se.", "Our list of phases has no other structure of this formula, so none was compared.", "A partly filled 5f shell has several states in r²SCAN, and a calculation can end in one that is up to 0.1 eV per atom above the lowest, with another gap and another ranking of the magnetic orders.", "The moments on plutonium are the spins alone, without the orbital moment, which opposes the spin and is usually as large or larger. The real moments on plutonium, and their order, may be quite different, or they may vanish. With five 5f electrons plutonium's real moment is about 1 μB at most, and with six it is zero, so a larger spin here doesn't mean a larger real moment.", "Plutonium has no stable isotope, so this crystal is radioactive.", "r²SCAN+rVV10 can choose the wrong magnetic order, or give one to a crystal that really has none."], "caution": "Some of these results are doubtful; see the notes after them.", "values": {"formation_energy_eV_per_atom": -1.354, "energy_above_hull_meV_per_atom": 23, "cohesive_energy_eV_per_atom": 3.87, "band_gap_eV": 0.24, "gap_is_direct": false, "least_direct_gap_eV": 0.34, "density_g_per_cm3": 6.33, "volume_Å3_per_atom": 24.89, "magnetic_order": "antiferromagnetic", "kind_of_order_is_decided_in_this_method": false, "net_moment_μB_per_formula_unit": 0.0, "formation_energy_with_spin_orbit_eV_per_atom": -1.363, "band_gap_with_spin_orbit_eV": 0.24, "dimensions_of_bonding": 3, "is_polar": false, "nearest_neighbours_Å": {"Pu–Se": 2.82, "Ag–Se": 2.91, "Na–Se": 2.92}, "neighbours": {"Na1": "6 Se (2 at 2.92 and 4 at 3.02 Å) [NaSe₆ octahedron, angles 85 to 95°]", "Na2": "6 Se (2 at 2.97, 2 at 2.98 and 2 at 3.02 Å) [NaSe₆ octahedron, angles 84 to 95°]", "Ag": "6 Se (4 at 2.91 and 2 at 2.92 Å) [AgSe₆ octahedron, angles 86 to 94°]", "Pu": "6 Se (4 at 2.82 and 2 at 2.83 Å) [PuSe₆ octahedron]", "Se1": "2 Pu at 2.83 Å, 1 Ag at 2.92 Å and 3 Na (1 at 2.92 and 2 at 2.97 Å)", "Se2": "2 Pu at 2.82 Å, 1 Ag at 2.91 Å and 3 Na (1 at 2.98 and 2 at 3.02 Å)"}, "shortest_distances_of_other_pairs_Å": {"Na–Na": 3.99}, "lowest_mixture_of_other_formulas": [{"formula": "Na2PuSe3", "space_group": "C2/m", "share_of_atoms": 0.667, "formation_energy_eV_per_atom": -1.537, "structure_is_from": "Alexandria"}, {"formula": "Ag2Se", "space_group": "P2_12_12_1", "share_of_atoms": 0.125, "formation_energy_eV_per_atom": -0.125, "structure_is_from": "the Materials Project"}, {"formula": "NaPuSe2", "space_group": "R-3m", "share_of_atoms": 0.111, "formation_energy_eV_per_atom": -1.763, "structure_is_by_analogy": true}, {"formula": "Pu2Se5", "space_group": "P4_2/nmc", "share_of_atoms": 0.097, "formation_energy_eV_per_atom": -1.448, "structure_is_by_analogy": true}], "energy_above_that_mixture_meV_per_atom": 23}, "structure": {"cell": {"a": 7.06, "b": 12.388, "c": 7.24, "beta": 109.38}, "sites": [["Na", "2a", 0, 0, 0], ["Na", "4g", 0, 0.3388, 0], ["Ag", "2d", 0, 0.5, 0.5], ["Pu", "4h", 0, 0.1667, 0.5], ["Se", "4i", 0.2342, 0, 0.7344], ["Se", "8j", 0.2488, 0.3283, 0.7325]], "relaxed_in": "r²SCAN+rVV10", "before_relaxation": {"source": "a calculated one from the Alexandria database", "space_group": "C2/m", "cell": {"a": 7.138, "b": 12.348, "c": 7.351, "beta": 108.83}, "sites": [["Na", "2a", 0, 0, 0], ["Na", "4g", 0, 0.3389, 0], ["Ag", "2d", 0, 0.5, 0.5], ["Pu", "4h", 0, 0.1672, 0.5], ["Se", "4i", 0.2324, 0, 0.7288], ["Se", "8j", 0.2485, 0.3281, 0.7291]]}}, "notes_on_the_results": {"notes": ["Through its 6 Se, each Na shares edges with 6 Na, 2 Ag and 4 Pu, and corners with 2 Ag and 4 Pu. Through its 6 Se, Ag shares edges with 6 Na and 6 Pu, and corners with 6 Na. Through its 6 Se, Pu shares edges with 6 Na, 3 Ag and 3 Pu, and corners with 6 Na.", "The magnetic order is undecided, since the lowest states are too close to rank with confidence.", "The gap depends on the order: in r²SCAN+rVV10 and on the same k-points, another state, with a net moment of 8.0 μB per formula unit, has a gap that is 0.06 eV narrower.", "Its gap is called direct or indirect in the zone of the magnetic cell, which is twice as large as the crystal's primitive cell and folds its bands. r²SCAN puts the filled 5f levels of plutonium too high and the empty ones too low, so the real gap may be much wider than r²SCAN's.", "Spin–orbit coupling changes the gap by at most a third, and on average narrows the direct gaps by under a third of the least one, so the bands are taken not to be inverted by it. Its band edges weren't searched for again with spin–orbit coupling, so its gap with that may be too wide."]}, "run_times": {"relaxation_and_ground_state": ["The learned potential PET-OMat, first guess at the structure, which DFT may not use (12 atoms): 7 s on 4 vCPUs (Intel Xeon).", "r²SCAN+rVV10 single point, 6 runs (12 atoms, spin-polarised): from 2.2 min (36 k-points, light settings) to 5.0 min (32 k-points) on 4 vCPUs (Intel Xeon), summing to 18 min.", "r²SCAN+rVV10 single point, 15 runs (spin-polarised): from 19 s (24 atoms, 20 k-points, light settings) to 4.0 min (48 atoms, 12 k-points, light settings) on 16 vCPUs, summing to 24 min.", "r²SCAN+rVV10 relaxation (12 atoms, 4×4×4 k-mesh, spin-polarised, 7 steps): 4.3 min on 16 vCPUs (Intel Xeon).", "r²SCAN+rVV10 single point with band energies, 4 runs (24 atoms, spin-polarised): from 94 s (80 k-points, bands at 64 k-points) to 7.3 min (80 k-points, bands at 109 k-points) on 16 vCPUs, summing to 14 min.", "r²SCAN+rVV10+SOC single point with band energies (24 atoms, 24 k-points, bands at 7 k-points): 21 min on 16 vCPUs (Intel Xeon).", "Together these used 18 vCPU-hours."]}}